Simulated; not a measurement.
{"formula": "CrCoRuGe", "space_group": "F-43m", "property": "magnetic ground state among collinear orders", "method": {"name": "r²SCAN", "program": "dft", "known_error": "On metals of V to Ni other than oxides and halides in our tests, it told rightly whether a magnet has a net moment or is an antiferromagnet in 82 of 96, made strong magnets' net moments 14% too large on average, and gave moments to 13 of 22 that have no magnetic order. Its competing phases and elements may have used any of our builds. Put on one zero, their energies agreed within 0.13 meV per atom in nine of ten, but about one magnetic run in fifty ended in another state."}, "notes": ["The moments are spins alone, and a site's is that within a sphere whose radius is about 0.4 of its atom's shortest bond.", "The polarisation is averaged over about 0.1 eV.", "Moments that are too large can reverse the polarisation's sign, as they do in iron.", "r²SCAN puts the magnetic metals Cr, Fe and Co too low in energy beside many of their compounds, so one that has been made can seem unstable, most of all where that element is among its competing phases.", "In our tests r²SCAN made most magnetic metals' net moments too large, a few by over half. A weak moment can be several times too large, and even a large one may not be real."], "caution": "Some of these results are doubtful; see the notes after them.", "values": {"magnetic_order": "ferromagnetic", "kind_of_order_is_decided_in_this_method": true, "net_moment_μB_per_formula_unit": 3.03, "magnetisation_T": 0.7, "site_moments_μB": {"Cr": 2.11, "Co": 1.2, "Ru": -0.18, "Ge": -0.04}, "spin_polarisation_at_fermi_level_percent": 89, "list_of_orders": [{"order": "parallel spins", "energy_meV_per_magnetic_atom": 0}, {"order": "spins opposed in 1/4 of the Co–Cr pairs at 2.53 Å, half of the Co–Co pairs at 4.14 Å and 3/4 of the Co–Cr pairs at 4.85 Å (2.5 μB on Cr)", "energy_meV_per_magnetic_atom": 17.4}, {"order": "spins opposed in 1/4 of the Co–Cr pairs at 2.53 Å, half of the Co–Co pairs at 4.14 Å and 7/12 of the Co–Cr pairs at 4.85 Å", "energy_meV_per_magnetic_atom": 19.6}, {"order": "Co opposed to Cr (spins opposed in all of the Co–Cr pairs at 2.53 Å, none of the Co–Co pairs at 4.14 Å and all of the Co–Cr pairs at 4.85 Å)", "energy_meV_per_magnetic_atom": 167}]}, "structure": {"cell": {"a": 5.854}, "sites": [["Cr", "4a", 0, 0, 0], ["Co", "4c", 0.25, 0.25, 0.25], ["Ru", "4d", 0.75, 0.75, 0.75], ["Ge", "4b", 0.5, 0.5, 0.5]], "relaxed_in": "r²SCAN", "starting_structure": "a calculated one from the Open Quantum Materials Database"}, "ground_state": {"method": "r²SCAN", "program": "dft", "energy_above_hull_meV_per_atom": 80}, "notes_on_the_results": {"notes": ["By their coarse meshes of k-points, the list's energies can be several meV off.", "This is the lowest state found from ten collinear starts. The list's distances and energies, per Cr or Co atom, are from rougher runs with fewer k-points, on the structure relaxed from parallel spins. With the two compared states relaxed and with the full k-points, the best other state of short period lies 6.8 meV per Cr or Co atom higher. An order that turns over less often, as with two layers up and two down, or unevenly, as with one spin in four, lies closer to parallel spins, at +5.0 meV per Cr or Co atom with the full k-points, but isn't counted as the best other state. The list leaves out further states, from +22 up.", "It isn't a half-metal: the minority spin has a gap of 1.11 eV, but the Fermi level lies 0.22 eV below it."]}}